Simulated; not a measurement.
{"formula": "Ag2MgSiSe4", "space_group": "I-42m", "property": "Seebeck coefficient against doping and temperature", "of": {"carriers": "electrons"}, "method": {"name": "Boltzmann equation at a constant relaxation time, on r²SCAN's bands with spin–orbit coupling and without rVV10", "program": "The DFT code and BoltzTraP2 26.3.1", "known_error": "In our only tests with gaps over 1 eV in r²SCAN, on three oxides and TiCoSb, whose gaps reach 2.2 eV, it fell short of all 14 measured coefficients, typically by a third."}, "notes": ["BoltzTraP2 interpolated the bands from 148 k-points that symmetry leaves distinct, and misses further points near the edges by about 1 meV.", "Each mass is that of one parabolic band with as many electrons and the same conductivity or Seebeck coefficient.", "The values without an axis are for grains of all orientations side by side.", "While one sign of carrier conducts, the coefficient depends on how the relaxation time changes with energy, and not on its length. The second set of values has scattering in proportion to the density of states, which in doped crystals missed measurements by more, nearly always falling short, and sometimes had the wrong sign.", "The highest power factor is sought among the dopings of 10¹⁷ to 10²¹ per cm³ that give the coefficient the carriers' own sign, and leave the Fermi level within 0.5 eV of the gap.", "Doping only moves the Fermi level in the static crystal's bands, which is crude at 10²¹ per cm³. Phonon drag and polarons are left out, and whether the crystal can be so doped or so heated isn't calculated.", "The remaining notes are on the crystal's structure and ground state.", "r²SCAN+rVV10 puts Cu's and Ag's filled d levels too high, so such a compound's gap is typically 0.6 to 1.1 eV too narrow, and can close."], "caution": "Some of these results are doubtful; see the notes after them.", "structure": {"cell": {"a": 5.743, "c": 12.034}, "sites": [["Ag", "4d", 0, 0.5, 0.25], ["Mg", "2a", 0, 0, 0], ["Si", "2b", 0, 0, 0.5], ["Se", "8i", 0.2267, 0.2267, 0.3874]], "relaxed_in": "r²SCAN+rVV10", "starting_structure": "a calculated one, made by putting other elements into a structure from the Materials Project or the Crystallography Open Database and relaxing it with the learned potential PET-OMat"}, "values": {"net_doping_per_cm3": [1e+18, 1e+19, 1e+20, 1e+21], "seebeck_coefficient_microvolt_per_K": {"300 K": [-270, -105, -28, null], "600 K": [-362, -178, -57, null], "900 K": [-419, -229, -86, null]}, "seebeck_coefficient_with_scattering_by_density_of_states_microvolt_per_K": {"300 K": [-219, -67, -8, null], "600 K": [-305, -126, -17, null], "900 K": [-357, -169, -30, null]}, "seebeck_coefficient_by_axis_microvolt_per_K": {"a": {"300 K": [-270, -105, -28, null], "600 K": [-361, -177, -56, null], "900 K": [-418, -228, -86, null]}, "c": {"300 K": [-271, -106, -30, null], "600 K": [-364, -179, -59, null], "900 K": [-421, -231, -88, null]}}, "conductivity_over_relaxation_time_1e18_per_ohm_m_s": {"300 K": [0.15, 1.4, 11, null], "600 K": [0.14, 1.4, 10, null], "900 K": [0.13, 1.3, 9.9, null]}, "conductivity_over_relaxation_time_by_axis_1e18_per_ohm_m_s": {"a": {"300 K": [0.16, 1.5, 11, null], "600 K": [0.15, 1.4, 11, null], "900 K": [0.14, 1.3, 10, null]}, "c": {"300 K": [0.14, 1.3, 9.9, null], "600 K": [0.13, 1.2, 9.6, null], "900 K": [0.12, 1.1, 9.2, null]}}, "undoped_seebeck_coefficient_microvolt_per_K": {"900 K": -531}, "undoped_seebeck_coefficient_with_scattering_by_density_of_states_microvolt_per_K": {"900 K": -672}, "undoped_seebeck_coefficient_by_axis_microvolt_per_K": {"a": {"900 K": -496}, "c": {"900 K": -616}}, "undoped_conductivity_over_relaxation_time_1e18_per_ohm_m_s": {"900 K": 0.0036}, "undoped_conductivity_over_relaxation_time_by_axis_1e18_per_ohm_m_s": {"a": {"900 K": 0.0039}, "c": {"900 K": 0.0031}}, "undoped_carriers_of_each_sign_per_cm3": {"900 K": 2.4e+16}, "fermi_level_above_the_conduction_band_bottom_eV": {"300 K": [-0.01, 0.09, 0.36, null], "600 K": [-0.08, 0.06, 0.35, null], "900 K": [-0.18, 0.01, 0.33, null]}, "conductivity_mass_in_electron_masses": {"300 K": [0.18, 0.2, 0.27, null], "600 K": [0.2, 0.21, 0.27, null], "900 K": [0.22, 0.22, 0.29, null]}, "seebeck_mass_in_electron_masses": {"300 K": [0.17, 0.18, 0.2, null], "600 K": [0.18, 0.18, 0.21, null], "900 K": [0.19, 0.19, 0.22, null]}, "highest_power_factor_over_relaxation_time_1e10_W_per_m_K2_s": {"300 K": 1.6, "600 K": 4.5, "900 K": 8.0}, "doping_at_that_power_factor_per_cm3": {"300 K": 6e+18, "600 K": 2e+19, "900 K": 4e+19}, "seebeck_coefficient_at_that_power_factor_microvolt_per_K": {"300 K": -133, "600 K": -136, "900 K": -135}, "gap_of_these_bands_eV": 1.26}, "ground_state": {"method": "r²SCAN+rVV10", "program": "dft", "energy_above_hull_meV_per_atom": 55, "magnetic_order": "none"}, "notes_on_the_results": {"notes": ["The bands have a gap of 1.26 eV, against a gap of 1.28 eV without spin–orbit coupling.", "Within 0.3 eV of their bottom, the conduction bands have minima at Γ (one valley).", "The undoped values hang on the gap, and the coefficient above all on the assumption that electrons and holes have the same relaxation time. At 900 K they hold only for a perfect crystal, since a real one's defects can outnumber so few carriers. At 300 and 600 K the gap is too wide for the sums to give them.", "A null Seebeck coefficient at one doping is where the Fermi level would lie over 0.5 eV beyond the gap, which wasn't calculated."]}, "run_times": {"this_property": ["r²SCAN single point, 2 runs (8 atoms): 7 s (75 k-points) and 11 s (200 k-points) on 4 vCPUs (AMD EPYC).", "r²SCAN single point with band energies, 3 runs (8 atoms, 75 k-points): from 8 s (bands at 10 k-points) to 17 s (bands at 50 k-points) on 4 vCPUs (AMD EPYC), summing to 35 s.", "r²SCAN+SOC single point with band energies, 3 runs (8 atoms, 75 k-points): from 12 s (bands at 27 k-points) to 31 s (bands at 101 k-points) on 16 vCPUs (AMD EPYC), summing to 59 s.", "r²SCAN+SOC single point with band energies (8 atoms, 75 k-points, bands at 3 k-points): 20 s on 4 vCPUs (AMD EPYC).", "BoltzTraP2, band interpolation and Boltzmann transport (8 atoms, 10 bands, 148 irreducible k-points): 8 s on 4 vCPUs (Intel Xeon).", "BoltzTraP2, band interpolation and search for valleys (8 atoms, 10 bands, 148 irreducible k-points): 7 s on 4 vCPUs (Intel Xeon).", "Together these used 22 vCPU-minutes."]}}